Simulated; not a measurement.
{"formula": "OsSi", "space_group": "P2_13", "property": "dielectric response", "method": {"name": "r²SCAN perturbation theory, at 0 K", "program": "dft"}, "notes": ["In our tests on crystals that have gaps under 1.5 eV and no Pb or Bi, the electronic permittivity was up to 40% off.", "The indices and the reflectance, at normal incidence, hold well below the gap and above the vibrations, and the polarisability is by Clausius and Mossotti's relation.", "Tensors have x along a and y in the plane of a and b, and a Born tensor is that of the atom at its site's listed position, with a row for each direction of the field.", "The listed frequencies are harmonic, at Γ and transverse, with each degenerate set given once. Stability away from Γ wasn't calculated.", "The static permittivity is for a cell that keeps its shape, so it leaves out any part from a piezoelectric strain.", "The remaining notes are on the crystal's structure and ground state.", "In an intermetallic compound, boride, carbide or silicide of a transition metal, the gap in r²SCAN can be too wide as well as too narrow.", "With spin–orbit coupling a gap in r²SCAN is usually too narrow, so it needn't be nearer the real one than the gap without."], "caution": "Some of these results are doubtful; see the notes after them.", "values": {"static_permittivity": 33.0, "electronic_permittivity": 21.0, "ionic_permittivity": 12.0, "refractive_index": 4.58, "principal_refractive_indices": [4.582, 4.582, 4.582], "birefringence": 0.0, "reflectance_below_the_gap": 0.412, "electronic_polarisability_Å3_per_formula_unit": 5.59, "static_permittivity_tensor": [[33.0, 0, 0], [0, 33.0, 0], [0, 0, 33.0]], "electronic_permittivity_tensor": [[21.0, 0, 0], [0, 21.0, 0], [0, 0, 21.0]], "born_charges_e": [{"site": "Os", "mean": -4.25, "tensor": [[-4.25, 0.6, -0.03], [-0.03, -4.25, 0.6], [0.6, -0.03, -4.25]]}, {"site": "Si", "mean": 4.25, "tensor": [[4.25, 0.09, 0.43], [0.43, 4.25, 0.09], [0.09, 0.43, 4.25]]}], "infrared_active_frequencies_cm-1": [160, 214, 306, 328, 478], "permittivity_that_each_adds": [0.41, 0.04, 8.34, 1.39, 1.84], "other_optical_frequencies_cm-1": [125, 135, 305, 446], "highest_polar_longitudinal_frequency_cm-1": 506}, "structure": {"cell": {"a": 4.758}, "sites": [["Os", "4a", 0.1264, 0.1264, 0.1264], ["Si", "4a", 0.4145, 0.4145, 0.4145]], "relaxed_in": "r²SCAN", "starting_structure": "a measured one from the Crystallography Open Database"}, "ground_state": {"method": "r²SCAN", "program": "dft", "energy_above_hull_meV_per_atom": 0, "magnetic_order": "none"}, "notes_on_the_results": {"notes": ["The k-mesh may be coarse for the vibrations. It wasn't refined further, since a small error in their forces would change the static permittivity by under 4%.", "The least direct gap is only 0.67 eV in r²SCAN, whose gaps are usually too narrow, so the electronic permittivity and the figures that grow with it may be too large. In our tests r²SCAN's ε∞ was 7% above measurement in GaAs, but 29% in Cu₂O, whose band edge has d states.", "Of the 12.0 that the ions add to the mean permittivity, 8.34 comes from the vibration at 306 cm⁻¹ (kinetic energy 84% Si and 16% Os), 1.84 from that at 478 cm⁻¹ (95% Si) and 1.39 from that at 328 cm⁻¹ (96% Si). The lowest vibration that adds 0.1 or more is at 160 cm⁻¹ (90% Os), and adds 0.41. The polar vibrations' mean frequency, weighted by what each adds and taken over inverse squares, is 307 cm⁻¹.", "The lowest optical vibration's kinetic energy is 99% Os, and the highest one's 95% Si.", "Spin–orbit coupling more than halves the gap in r²SCAN, so these values, which leave it out, may be far off."], "on_the_method": {"known_error": "In our tests against measurements, in r²SCAN, electronic permittivities over 5, in transition metals' compounds, were typically 16% too high (12 crystals), and static ones from 20 to 40 were 16% off (20, mostly measured at room temperature)."}}, "run_times": {"this_property": ["r²SCAN DFPT Γ-point phonons, permittivity and Born charges with their ground state (8 atoms, 432 k-points, further k-points of its own for the field's response): 28 s on 16 vCPUs (AMD EPYC)."]}}